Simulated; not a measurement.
{"compound": "Hf(C6H6NO)2(OtBu)2", "formula": "C20H30HfN2O4", "g_per_mol": 541.0, "ligands_with_charges_guessed_from_their_bond_lengths": {"C6H6NO": "[O-]Cc1ccccn1, bound by 1 N and 1 O in the start", "OtBu": "CC(C)(C)[O-], bound by 1 O in the start"}, "crystal": "This packing is hypothetical. The start is the measured structure of Ti(C6H6NO)2(OtBu)2 (at 168 K, Timothy J. Boyle et al., 2007, doi:10.1021/ic0618798; COD 4307347), with its Ti replaced by Hf. A real crystal of the compound, if there is one, may pack or join in another way, which would probably make it less volatile. As it's used here, it's in P2_1/c and is made of molecules, with 8 C20H30HfN2O4 in a primitive cell.", "method": "Plane-wave PAW DFT in VASP 6.6.1, at 520 eV, without spin–orbit coupling. rev-vdW-DF2 relaxed the crystal, with its cell and in its starting symmetry unless a mode at Γ proved clearly unstable, and the free molecule. r²SCAN-D4, r²SCAN+rVV10 and, in all but the dearest crystals, PBE0-D4 are single points on those structures. The compound is taken to stay this crystal and to evaporate whole: melting, other crystal forms, the loss of a ligand and decomposition weren't calculated, so a value doesn't show that it can be sublimed. Each molecule is in a cube that keeps it over 9 Å from its images, with a dipole correction. The crystal's k-mesh is 1×1×1 for its energies, in a primitive cell of 15.2×16.6×18.0 Å, and repeats over at least 10.5 Å for its relaxation. PBE0's exact exchange is cut off at 7 Å in both phases. No larger or smaller molecule was tried in the vapour. Its vibrations weren't calculated, so it has no vapour pressure, and the crystal's stability is untested.", "known_errors": ["In a check against measurements, rev-vdW-DF2 met our marks for enthalpies and temperatures, but missed our mark for changes between like compounds. They're mostly halides, carbonyls, cyclopentadienyls and β-diketonates, with no amide or alkoxide. Some vibrations, single points and gases' shapes were redone after its first scores.", "On 69 measured crystals the enthalpy's mean error was 13% in rev-vdW-DF2, 13% in r²SCAN-D4, 19% in r²SCAN+rVV10 and 11% in PBE0-D4, with biases of +8%, +3%, +17% and +3%. Part of that is the measurements', as two of one compound differ by 13% on average, in the 39 that have several. In rev-vdW-DF2 the change between 92 like pairs was off by 14 kJ/mol (81% of its mean size), with the right sign in 40 of the 53 changes of 10 kJ/mol or more.", "On 29, the kelvins at which a measured pressure is reached were off by 8%, 12%, 8% and 12%, in that order of methods, and the pressures by a mean 1.0, 1.6, 1.0 and 1.7 powers of ten. For the 16 metal-organics, hypothetical packings included, log10 of the calculated pressure over the measured one averaged +1.2, +1.9, +0.1 and +2.4, and 9 M(acac)3's entropies of sublimation were 12 to 20% too high, which r²SCAN+rVV10's high enthalpies offset.", "Hypothetical packings were off by 24% in 25 enthalpies and 15% in 6 temperatures, in rev-vdW-DF2. The worst temperature, ZrBr4's, was off by -44%.", "A second DFT program, our DFT code, repeated 44 early crystals' static energies on the same structures. It differed by a mean 1.5% in r²SCAN+rVV10, but was always lower in rev-vdW-DF2: by 4 to 7% for compounds with carbon, and by up to 18% for halides.", "In small crystals, 680 eV (six tested) or finer grids (five) moved the static energies by 0.6% at most. Another 3 Å on the least vacuum and the mesh's least repeat (eleven) moved them by up to 0.3%, or 2% in SbI3. A larger cell for the vibrations moved six crystals' entropies by up to 1.6%, and their lowest optical modes by up to 7%, but in 39 whose first cell had forces of over 0.04 eV/Å it moved the entropy by up to 6%, and in 17 of those a low mode by 10 to 58%. ", "For a random 30 early molecules of over 35 atoms, a longer search of the gas's shapes, from another seed, gained at most 0.6 kJ/mol (0.3% of the static energy). "], "spin": {"net_unpaired_electrons": "0", "about": "No other spin of the crystal's own molecule was calculated."}, "sublimation": [{"change": "Hf(C6H6NO)2(OtBu)2, crystal → Hf(C6H6NO)2(OtBu)2, gas", "static_energy_kJ_per_mol": {"rev-vdW-DF2": 155.9, "r²SCAN-D4": 144.3, "r²SCAN+rVV10": 163.5, "PBE0-D4": 141.5, "range": "22.0 kJ/mol, 15% of their mean size"}, "enthalpy_at_298_K_kJ_per_mol_guessed_as_2RT_less": {"rev-vdW-DF2": 150.9, "r²SCAN-D4": 139.4, "r²SCAN+rVV10": 158.5, "PBE0-D4": 136.5, "range": "22.0 kJ/mol, 15% of their mean size"}}], "parts_of_the_first_static_energy_kJ_per_mol": {"parting_the_rigid_molecules_in_rev-vdW-DF2": 166.0, "their_relaxing_in_the_gas_in_rev-vdW-DF2": -10.1, "the_D4_term_of_r²SCAN-D4": 83.5, "the_D4_term_of_PBE0-D4": 136.8}, "in_rev-vdW-DF2": {"mean_bonds_Å": {"relaxed_crystal": {"Hf–O": 2.002, "Hf–N": 2.374}, "gas": {"Hf–O": 1.991, "Hf–N": 2.39}}, "crystal": {"density_g_per_cm3": 1.623, "short_contacts_between_molecules_Å": {"O···H": 2.24, "C···H": 2.53, "H···H": 2.04, "Hf···C": 4.29}, "space_group": "P2_1/c", "hall_symbol": "-P 2ybc", "cell_Å_and_degrees": [15.2, 17.953, 16.576, 90.0, 101.864, 90.0], "fractional_sites": "Hf 0.3760 0.6873 0.3853; Hf 0.8240 0.8017 0.3275; O 0.2845 0.6551 0.2821; O 0.5043 0.6896 0.4518; O 0.3045 0.6467 0.4624; O 0.3554 0.7947 0.3880; O 0.7487 0.8366 0.2169; O 0.9452 0.7984 0.4083; O 0.7400 0.8383 0.3928; O 0.8057 0.6940 0.3256; N 0.4431 0.7024 0.2692; N 0.4417 0.5687 0.3775; N 0.9121 0.7914 0.2247; N 0.8911 0.9214 0.3314; C 0.5019 0.7267 0.1229; C 0.5278 0.4312 0.3881; C 0.5594 0.7398 0.1991; C 0.4390 0.4384 0.3444; C 0.4154 0.7003 0.1215; C 0.5724 0.4939 0.4252; C 0.5270 0.7280 0.2706; C 0.3988 0.5080 0.3412; C 0.3887 0.6875 0.1960; C 0.5277 0.5623 0.4183; C 0.2976 0.6566 0.2013; C 0.5691 0.6339 0.4562; C 0.1539 0.6945 0.4291; C 0.2174 0.6369 0.5672; C 0.1838 0.5569 0.4397; C 0.3882 0.9221 0.4271; C 0.3735 0.8800 0.2805; C 0.2371 0.8827 0.3443; C 0.2158 0.6338 0.4745; C 0.3389 0.8691 0.3602; C 0.9974 0.7726 0.0929; C 0.9811 0.0571 0.3500; C 0.0438 0.7593 0.1737; C 0.8975 0.0508 0.2962; C 0.9084 0.7965 0.0794; C 0.0185 0.9947 0.3938; C 0.9984 0.7686 0.2377; C 0.8554 0.9817 0.2883; C 0.8681 0.8066 0.1472; C 0.9713 0.9276 0.3835; C 0.7732 0.8348 0.1405; C 0.0051 0.8571 0.4291; C 0.7744 0.9363 0.4922; C 0.6356 0.9400 0.3794; C 0.6485 0.8460 0.4940; C 0.7969 0.6133 0.2092; C 0.7488 0.5711 0.3378; C 0.9126 0.5936 0.3403; C 0.6997 0.8897 0.4391; C 0.8162 0.6188 0.3035; H 0.5227 0.7389 0.0649; H 0.5616 0.3771 0.3949; H 0.6277 0.7610 0.2037; H 0.4002 0.3912 0.3144; H 0.3687 0.6907 0.0627; H 0.6408 0.4894 0.4613; H 0.5681 0.7400 0.3314; H 0.3293 0.5175 0.3093; H 0.2450 0.6906 0.1606; H 0.2916 0.5998 0.1732; H 0.6029 0.6228 0.5211; H 0.6235 0.6508 0.4240; H 0.1775 0.7496 0.4542; H 0.0835 0.6869 0.4348; H 0.1571 0.6937 0.3633; H 0.2651 0.5956 0.6002; H 0.1505 0.6252 0.5803; H 0.2393 0.6926 0.5916; H 0.1874 0.5542 0.3742; H 0.1139 0.5461 0.4453; H 0.2266 0.5124 0.4728; H 0.3614 0.9168 0.4837; H 0.3806 0.9805 0.4061; H 0.4603 0.9085 0.4421; H 0.3381 0.8424 0.2320; H 0.4459 0.8674 0.2911; H 0.3634 0.9378 0.2582; H 0.2020 0.8421 0.2989; H 0.2199 0.9392 0.3203; H 0.2127 0.8759 0.4020; H 0.0292 0.7642 0.0403; H 0.0168 0.1103 0.3572; H 0.1140 0.7413 0.1872; H 0.8645 0.0980 0.2607; H 0.8704 0.8064 0.0168; H 0.0837 0.9974 0.4361; H 0.0299 0.7573 0.3019; H 0.7908 0.9722 0.2465; H 0.7689 0.8912 0.1116; H 0.7270 0.7990 0.0959; H 0.0180 0.8691 0.4965; H 0.0722 0.8440 0.4155; H 0.8239 0.8986 0.5297; H 0.7475 0.9739 0.5336; H 0.8088 0.9700 0.4524; H 0.6731 0.9709 0.3399; H 0.6015 0.9805 0.4126; H 0.5841 0.9061 0.3392; H 0.5960 0.8108 0.4568; H 0.6163 0.8838 0.5318; H 0.6955 0.8096 0.5360; H 0.7275 0.6312 0.1834; H 0.8055 0.5559 0.1887; H 0.8430 0.6497 0.1839; H 0.7606 0.5773 0.4054; H 0.7556 0.5117 0.3234; H 0.6795 0.5890 0.3113; H 0.9615 0.6282 0.3165; H 0.9232 0.5349 0.3249; H 0.9264 0.5993 0.4080"}, "gas": {"Hf(C6H6NO)2(OtBu)2": {"search": "The learned potential OrbMol-v2 relaxed 32 shaken starts, with any groups turned, and no other isomer tried. DFT relaxed the shape that it has in the crystal's start, and the potential's lowest. They ended within 0.3 kJ/mol.", "ligand_atoms_at_bonding_distance": "Hf has 2 N and 4 O", "dipole_D": 6.97, "structure_Å": "Hf -0.086 0.417 -0.087; O 0.273 -0.996 -1.521; O -0.424 0.752 1.895; O -1.589 1.237 -1.007; O 1.386 1.655 -0.331; N 1.530 -1.133 0.742; N -1.566 -1.269 0.743; C 3.505 -2.956 1.436; C -3.347 -3.052 1.907; C 3.112 -1.960 2.337; C -2.989 -3.186 0.561; C 2.894 -3.020 0.189; C -2.800 -2.014 2.653; C 2.120 -1.069 1.952; C -2.095 -2.274 0.018; C 1.904 -2.085 -0.131; C -1.907 -1.132 2.036; C 1.180 -2.039 -1.460; C -1.257 0.040 2.740; C -1.573 2.383 -3.107; C -3.519 2.551 -1.512; C -3.043 0.378 -2.701; C 2.335 3.507 -1.501; C 3.269 2.708 0.700; C 3.512 1.282 -1.365; C -2.426 1.635 -2.075; C 2.616 2.283 -0.621; H 4.282 -3.672 1.708; H -4.046 -3.754 2.366; H 3.570 -1.876 3.323; H -3.399 -3.985 -0.057; H 3.177 -3.781 -0.542; H -3.058 -1.877 3.706; H 1.764 -0.263 2.599; H -1.772 -2.313 -1.025; H 1.946 -1.961 -2.266; H 0.687 -3.029 -1.615; H -2.065 0.685 3.154; H -0.708 -0.355 3.628; H -1.097 3.258 -2.637; H -2.183 2.728 -3.958; H -0.780 1.721 -3.488; H -4.102 2.014 -0.749; H -4.204 2.890 -2.305; H -3.062 3.434 -1.039; H -3.646 -0.159 -1.950; H -2.244 -0.293 -3.053; H -3.694 0.633 -3.553; H 1.845 3.192 -2.436; H 3.264 4.042 -1.752; H 1.659 4.199 -0.975; H 3.455 1.824 1.331; H 2.598 3.387 1.248; H 4.228 3.221 0.526; H 3.708 0.405 -0.729; H 4.478 1.736 -1.640; H 3.008 0.941 -2.283"}}}, "run_times": ["r²SCAN single point on a molecule, to choose its spin, in VASP (57 atoms): 65 s on 16 vCPUs (AMD EPYC).", "rev-vdW-DF2 relaxation of a crystal and its cell in VASP, 2 runs (456 atoms): 3,897 to 11,165 s each on 32 vCPUs (AMD EPYC, Intel Xeon).", "single points on a crystal, up to r²SCAN+rVV10, in VASP (456 atoms): 2,092 s on 32 vCPUs (Intel Xeon).", "single points on a crystal, up to PBE0, in VASP (456 atoms): 7,233 s on 32 vCPUs (AMD EPYC).", "rev-vdW-DF2 single point on a molecule in its crystal's shape, in VASP, 2 runs (57 atoms): 217 to 220 s each on 16 vCPUs (AMD EPYC, Intel Xeon).", "a search of a molecule's shapes, with the learned potential OrbMol-v2 (57 atoms): 201 s on 8 vCPUs (AMD EPYC).", "rev-vdW-DF2 relaxation of a molecule in VASP, 2 runs (57 atoms): 1,058 to 2,582 s each on 16 vCPUs (AMD EPYC).", "single points on a molecule, up to r²SCAN+rVV10, in VASP (57 atoms): 671 s on 16 vCPUs (AMD EPYC).", "single points on a molecule, up to PBE0, in VASP (57 atoms): 683 s on 16 vCPUs (AMD EPYC)."]}